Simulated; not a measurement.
{"formula": "C12H14N2O8S2", "space_group": "P2_1/c", "property": "effective masses", "method": {"name": "r²SCAN+rVV10 without spin–orbit coupling or phonons, as the bare bands' conductivity masses, averaged over each edge's carriers at 300 K", "program": "The DFT code and BoltzTraP2 26.3.1"}, "notes": ["A carrier's mass is the harmonic mean over directions.", "The distance to the next band is the least at one k-point, among the states within 0.1 eV of the edge.", "A density-of-states mass gives the effective density of states at 300 K, and can lie under the conductivity mass where a band isn't parabolic.", "Values are capped at 50 mₑ. A heavier mass is only rough, and the interpolation's noise can make it far too light.", "Coordinates of k are in the reciprocal axes of the conventional cell.", "The remaining notes are on the crystal's structure and ground state.", "In a crystal of molecules, the gap in r²SCAN+rVV10 was typically 35 to 45% narrower than by G₀W₀ in our tests."], "caution": "The crystal's structure or ground state is in some doubt; see the notes after the results.", "values": {"electron_mass_mₑ": 5.4, "electron_masses_by_direction_mₑ": {"along a": 2.0, "along b": 30, "along c": 32}, "electron_density_of_states_mass_mₑ": 9.5, "effective_density_of_conduction_states_at_300_K_per_cm3": 7.4e+20, "conduction_bottom_at": "zone-boundary point k = (0, 0.5, 0)", "distance_to_the_next_conduction_band_eV": 0.0, "hole_mass_mₑ": 45, "hole_masses_by_direction_mₑ": {"along a": 31, "along b": 31, "along c": "over 50"}, "hole_density_of_states_mass_mₑ": 18, "effective_density_of_valence_states_at_300_K_per_cm3": 2e+21, "valence_top_at": "zone-boundary point k = (0.5, 0.5, 0)", "distance_to_the_next_valence_band_eV": 0.0}, "structure": {"cell": {"a": 8.582, "b": 8.328, "c": 10.051, "beta": 90.04}, "sites": [["C", "4e", -0.0067, 0.0494, 0.0635], ["C", "4e", 0.2383, -0.0268, 0.797], ["C", "4e", 0.254, 0.6699, 0.4984], ["C", "4e", 0.3941, 0.5543, 0.2724], ["C", "4e", 0.4092, 0.7015, 0.4769], ["C", "4e", 0.481, 0.6426, 0.3632], ["H", "4e", 0.039, 0.5156, 0.6484], ["H", "4e", 0.0546, 0.1634, 0.0541], ["H", "4e", 0.1642, 0.0413, 0.7308], ["H", "4e", 0.1903, 0.7115, 0.5846], ["H", "4e", 0.3962, 0.1644, 0.1533], ["H", "4e", 0.4458, -0.0044, 0.6833], ["H", "4e", 0.4746, 0.7286, 1.0481], ["O", "4e", 0.0787, 0.2071, 0.3258], ["O", "4e", 0.0459, 0.5461, 0.9508], ["O", "4e", 0.269, 0.1367, 0.4959], ["O", "4e", 0.2467, -0.0282, 0.2946], ["N", "4e", 0.1719, 0.5832, 0.4093], ["S", "4e", 0.1731, 0.0825, 0.3862]], "relaxed_in": "r²SCAN+rVV10", "starting_structure": "a measured one from the Crystallography Open Database"}, "ground_state": {"method": "r²SCAN+rVV10", "program": "dft", "energy_above_hull_meV_per_atom": 301, "magnetic_order": "none"}, "notes_on_the_results": {"notes": ["Two bands meet at the conduction bottom, to within 5 meV.", "Holes, whose edge lies at the zone-boundary point k = (0.5, 0.5, 0): 30.6 mₑ along a, 31.0 along b and 540 along c, with a harmonic mean of 44.9. Their density-of-states mass, with all bands and valleys, is 18.4 mₑ. Two bands meet at the edge, to within 5 meV.", "The remaining notes are on the crystal's structure and ground state.", "The crystal's relaxation moved far from the starting structure.", "Its volume ends 7% smaller and its cell's b ends 14% shorter than in the measured structure from which it began. The calculation leaves out thermal and zero-point expansion."], "on_the_method": {"known_error": "We have no test on crystals of molecules or on bands as narrow as its electrons' and holes', whose masses depend strongly on the functional, and whose real carriers often hop as small polarons."}}, "run_times": {"this_property": ["r²SCAN+rVV10 single point with band energies, 6 runs (76 atoms, 3×3×3 k-mesh): from 11 s (bands at 1 k-point) to 2.2 min (bands at 320 k-points) on 16 vCPUs (Intel Xeon), summing to 7.2 min.", "BoltzTraP2, band interpolation and Boltzmann transport (76 atoms, 10 bands, 430 irreducible k-points): 4 s on 4 vCPUs (Intel Xeon).", "Together these used 1.9 vCPU-hours."]}}